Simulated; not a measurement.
{"formula": "Ti", "space_group": "P6/mmm", "property": "surface energy and work function", "of": {"face": "(0 0 0 1)", "termination": "half a plane of Ti, with 2 Ti at 1.41 Å beneath it as cut"}, "method": {"name": "r²SCAN on a slab", "program": "dft", "known_error": "In our r²SCAN tests, work functions were 0.2 eV too low on average and up to 0.7 (37 faces of 16 crystals), and five elements' mean surface energies within 21% of measurement; compounds' are untested."}, "notes": ["The surface stress is rough: in our test on one face of a metal, it went from 0.8 to 1.9 N/m with the mesh and the thickness.", "The cut leaves half of one plane on each side, and a face that ends in a whole plane can have very different values.", "The cut breaks 49.8 Ti–Ti (2.82 to 2.99 Å) bonds per nm², for the two new faces together.", "The slab is bare and stoichiometric. A learned potential (PET-OMat) chose its cut and starting positions, from which r²SCAN relaxed it. A reconstruction may have been missed, and no other thickness was tried."], "structure": {"cell": {"a": 4.568, "c": 2.825}, "sites": [["Ti", "1a", 0, 0, 0], ["Ti", "2d", "1/3", "2/3", 0.5]], "relaxed_in": "r²SCAN", "starting_structure": "a calculated one from the Materials Project", "slab": {"atoms": 36, "thickness_A": 16.9, "surface_cell": {"a": 4.57, "b": 7.91, "gamma": 90.0}}}, "values": {"surface_energy_J_per_m2": 2.48, "work_function_eV": 3.6, "tensile_surface_stress_averaged_over_directions_N_per_m": 1.2, "outer_atoms_move_out_from_slab_middle_A": {"Ti": -0.23}}, "measured": ["Measured on Ti (phase not stated): mean surface energy 1.7 J/m² (high temperature, printed temperature unit doubtful).", "Measured on Ti (P63/mmc): mean surface energy 1.7 J/m².", "Measured on Ti (hcp, P63/mmc): work function 4.45 eV ((0001) face).", "Measured on Ti (P63/mmc): work function 4.45 eV ((0001) face)."], "ground_state": {"method": "r²SCAN", "program": "dft", "energy_above_hull_meV_per_atom": 6, "magnetic_order": "none"}, "notes_on_the_results": {"notes": ["Another cut of this face gives 2.38 J/m², as the mean of its two sides.", "The remaining notes are on the crystal's structure and ground state.", "The crystal lies 6 meV per atom above another structure of this formula, one from the Materials Project in space group P6/mmm, which starts out like this one and relaxes to a lower minimum."]}, "run_times": {"this_property": ["The learned potential PET-OMat, first guess at the structure, which DFT may not use (3 atoms): 8 s on 4 vCPUs (AMD EPYC).", "The learned potential PET-OMat, screening and relaxations of candidate slabs, 4 runs (at most 112 atoms): from 21 s (1 face) to 73 s (11 faces) on 16 vCPUs, summing to 2.5 min.", "r²SCAN relaxation in a fixed cell, 5 runs (cell with vacuum): from 70 s (18 atoms, 64 k-points, 4 steps) to 3.4 min (36 atoms, 40 k-points, 5 steps) on 16 vCPUs (AMD EPYC), summing to 11 min.", "r²SCAN single point, 5 runs: from 10 s (6 atoms, 2,040 k-points) to 96 s (24 atoms, 120 k-points, cell with vacuum) on 16 vCPUs (AMD EPYC), summing to 4.9 min.", "r²SCAN single point, 5 runs: from 4 s (3 atoms, 3,312 k-points) to 34 s (6 atoms, 2,040 k-points) on 4 vCPUs (AMD EPYC), summing to 1.8 min.", "Together these used 5.0 vCPU-hours.", "These runs were for 5 cuts of its faces together."]}}